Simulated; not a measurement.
{"formula": "Mg5Si3", "space_group": "I4/mcm", "property": "optical response and colour of a metal", "method": {"name": "r²SCAN", "program": "dft", "known_error": "In our tests on 21 metals, its reflectance near 633 nm missed the measured one by 4 percentage points in the median, but by 19 to 28 in copper, TiN and AuAl₂, and in an earlier test by 38 in VN."}, "notes": ["The spectrum is that of independent particles, without local fields or spin–orbit coupling. The free electrons' damping isn't calculated, but taken as 0.1 eV. The transitions between bands are smeared by 0.1 eV, and their lifetimes, which would smooth peaks and dips, are left out.", "A reflectance is a flat surface's at normal incidence, and the colour is that of its mirror reflection in daylight. They and ε are means over polarisations. The film is free-standing and has that mean ε, and the sunlight is AM1.5G. The sphere is far smaller than the wavelength, and a value for a range is a mean over photon energy.", "The lowest plasmon is taken as the first energy at which ε₁ rises through zero with an ε₂ under 2, or under 5 if that zero is sharp. The strongest peak of energy loss can lie far higher. Over 8 eV ε₁ often grazes zero, so the plasmon can be many eV wide, and another zero could have counted. Its energy hasn't been tested against measurement."], "values": {"unscreened_plasma_energy_of_free_electrons_eV": 3.35, "least_unscreened_plasma_energy_over_polarisations_eV": 2.43, "polarisation_of_plasmon_and_onset": "across c", "lowest_plasmon_eV": 14.45, "interband_onset_eV": null, "reflectance_percent": {"450 nm": 63, "550 nm": 55, "633 nm": 56, "650 nm": 56}, "permittivity_at_633_nm": {"ε1": 9.2, "ε2": 30}, "interband_ε2": {"0.5 eV": 36, "0.75 eV": 34, "1 eV": 17, "1.25 eV": 15, "1.5 eV": 20, "2 eV": 29, "3 eV": 26, "5 eV": 4.6}, "colour_CIELAB": {"L*": 79, "a*": 3, "b*": -6, "C*": 7}, "sunlight_absorbed_by_an_opaque_piece_percent": 44, "daylight_through_a_10_nm_film_percent": 15, "width_of_hyperbolic_range_eV": 0.0, "absorption_of_a_small_sphere_in_water_um2_per_um3": {"400 to 700 nm": 8.2, "700 to 1350 nm": 4.7}, "mean_interband_ε2_from_800_to_2500_nm": 23}, "structure": {"cell": {"a": 6.74, "c": 13.609}, "sites": [["Mg", "4c", 0, 0, 0], ["Mg", "16l", 0.1777, 0.6777, 0.1465], ["Si", "4a", 0, 0, 0.25], ["Si", "8h", 0.3772, 0.8772, 0]], "relaxed_in": "r²SCAN", "starting_structure": "a guess, made by putting other elements into another crystal's structure, and relaxing or resizing it with learned potentials"}, "ground_state": {"method": "r²SCAN", "program": "dft", "energy_above_hull_meV_per_atom": 132, "magnetic_order": "none"}, "notes_on_the_results": {"notes": ["The free electrons' plasma energy is 3.35 eV (3.7 across c and 2.4 along c). The plasmon is given for light polarised across c, where the crystal conducts best. That polarisation's ε₁ first rises through zero at 1.07 eV, but with an ε₂ of 13 that is too damped to count as a plasmon. The lowest zero that is sharp, or has little loss, is the plasmon at 14.45 eV.", "Up to 8 eV, the mean ε₂ of the transitions between bands has a local peak of 34 at 2.7 eV. For light polarised across c, the ε₂ of the transitions between bands is already over 1 at 0.3 eV, the lowest energy that is looked at, so no onset is given. A clear window, in which it stays under 1 just above the plasmon, is looked for only where the plasmon lies under 5 eV.", "Between 0.5 and 5 eV, a small sphere of it in water absorbs with its most prominent peak at 1.07 eV, where its cross-section for each volume is 7.1 μm² per μm³ and ε is −0.23 + 13i for the polarisation that absorbs most. By 5 eV that cross-section has risen further, to 77. The sphere's plasmon needs ε₁ near −3.5 and a small ε₂.", "From 0.34 eV to 1.07 eV, ε₁ is negative for one polarisation and positive for another, and that is the widest of several such stretches. But to count as hyperbolic it has to be larger in size than ε₂ in both, and no such range is 0.05 eV wide. Within that stretch it comes nearest at 0.52 eV, where ε is −41 + 43i across c and 25 + 44i along c."]}, "run_times": {"this_property": ["r²SCAN single point with independent-particle optics (16 atoms, 200 k-points, 90 empty bands): 14 min on 4 vCPUs (AMD EPYC)."]}}